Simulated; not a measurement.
{"formula": "Zr4CNS2", "space_group": "P-3m1", "property": "electric field gradients and quadrupole couplings", "method": {"name": "r²SCAN", "program": "dft", "known_error": "In our tests on 74 crystals, 83 quadrupole couplings of various elements lay typically 10% from the measured ones, and within 25% four times in five, though small ones can be far off."}, "notes": ["The gradients are for atoms at rest. Vzz is the tensor's principal value of largest size. A coupling is the size of eQVzz/h, for the isotope's tabulated quadrupole moment Q (Stone, IAEA, INDC(NDS)-0833, 2021). A site's number counts its element's sites in the structure's order.", "At Zr1, Zr2, C and S, a coarser mesh of k-points may change the gradient by up to a quarter, or by 0.04 × 10²¹ V/m² where it is small."], "structure": {"cell": {"a": 3.42, "c": 12.049}, "sites": [["Zr", "2d", "1/3", "2/3", 0.1013], ["Zr", "2d", "1/3", "2/3", 0.4037], ["C", "1a", 0, 0, 0], ["N", "1b", 0, 0, 0.5], ["S", "2d", "1/3", "2/3", 0.7456]], "relaxed_in": "r²SCAN", "starting_structure": "a calculated one from the Open Quantum Materials Database"}, "values": {"sites": {"Zr1": {"Vzz_1e21_V_per_m2": 1.21, "asymmetry": 0.0, "isotope": "91Zr", "quadrupole_coupling_size_MHz": 5.17, "highest_NQR_line_MHz": 1.55}, "Zr2": {"Vzz_1e21_V_per_m2": 0.85, "asymmetry": 0.0, "isotope": "91Zr", "quadrupole_coupling_size_MHz": 3.63, "highest_NQR_line_MHz": 1.09}, "C": {"Vzz_1e21_V_per_m2": 0.45, "asymmetry": 0.0}, "N": {"Vzz_1e21_V_per_m2": 0.06, "asymmetry": 0.0, "Vzz_axis": "along c", "isotope": "14N", "quadrupole_coupling_size_MHz": 0.031, "highest_NQR_line_MHz": 0.023}, "S": {"Vzz_1e21_V_per_m2": 2.92, "asymmetry": 0.0, "isotope": "33S", "quadrupole_coupling_size_MHz": 4.9, "highest_NQR_line_MHz": 2.45}}}, "ground_state": {"method": "r²SCAN", "program": "dft", "energy_above_hull_meV_per_atom": 42, "magnetic_order": "none"}, "notes_on_the_results": {"notes": ["By Löwdin's projections, N's p orbital along the axis of Vzz holds 1.40 electrons, and the two across it 1.39 each on average. These counts move charge from anions to cations, so they compare only between sites with like neighbours, and to about 0.03 electron. In our tests an imbalance of under 0.2 electron followed the gradient poorly."]}, "run_times": {"this_property": ["r²SCAN single point with electric field gradients, 2 runs (8 atoms): 8 s (1,800 k-points) and 12 s (4,032 k-points) on 16 vCPUs (AMD EPYC).", "r²SCAN single point (8 atoms, 900 k-points): 18 s on 4 vCPUs (AMD EPYC).", "Together these used 6.5 vCPU-minutes."]}}